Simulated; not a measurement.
{"formula": "NaErGeO4", "space_group": "Pnma", "property": "band gap under pressure", "method": {"name": "r²SCAN, from cells of slightly less and more volume with the shape and atoms relaxed, at 0 K", "program": "our DFT code", "known_error": "In our tests of r²SCAN on nine mostly stiff crystals without moments, the gap's dE/d ln V was on average 1.0 eV from the measured one and its dE/dP 7 meV per GPa, though a soft crystal's error per GPa can be many times that; none of those tests used our PAW files with 4f in the core."}, "notes": ["With 4f held in the core, the band edges are those of the other electrons, and the real crystal may have a 4f level between them.", "The remaining notes are on the crystal's structure and ground state.", "Er is calculated as trivalent, with its 4f electrons held in the core, so their moment and levels are left out. Its PAW file is pslibrary's, regenerated with an added f projector that was set by agreement with VASP.", "The gap in r²SCAN is usually too narrow, but the 4f levels that are left out, above all Pr's and Tb's, can really lie inside a wide gap, and make the real one narrower still."], "values": {"gap_slope_with_pressure_meV_per_GPa": 34.5, "gap_slope_with_log_volume_eV": -3.49, "least_direct_gap_slope_with_log_volume_eV": -3.93, "hydrostatic_bulk_modulus_GPa": 101}, "structure": {"cell": {"a": 11.321, "b": 6.376, "c": 5.243}, "sites": [["Na", "4a", 0, 0, 0], ["Er", "4c", 0.2231, 0.25, 0.4955], ["Ge", "4c", 0.4026, 0.25, 0.0544], ["O", "4c", 0.0463, 0.25, 0.3261], ["O", "4c", 0.3893, 0.25, 0.7263], ["O", "8d", 0.1744, 0.5409, 0.709]], "relaxed_in": "r²SCAN", "starting_structure": "a calculated one from the Materials Project"}, "ground_state": {"method": "r²SCAN", "program": "our DFT code", "energy_above_hull_meV_per_atom": 0, "band_gap_eV": 4.4, "magnetic_order_without_4f_moments": "none"}, "notes_on_the_results": {"notes": ["With 2% less and more volume (steps of 0.02 in ln V), and the shape and atoms relaxed, the pressure changes by +2.11 and −1.94 GPa, which is a bulk modulus of 101 GPa. Each 1% of volume changes a by 0.29%, b by 0.39% and c by 0.32%.", "The r²SCAN gap changes by +69 meV when squeezed and by −71 meV when stretched, so dE/d ln V is −3.49 eV and dE/dP is 34.5 meV per GPa.", "The least direct gap changes by +77 meV when squeezed and by −80 meV when stretched, so its dE/d ln V is −3.93 eV and its dE/dP is 38.8 meV per GPa."]}, "run_times": {"this_property": ["Our DFT code, r²SCAN relaxation in a fixed cell, 6 runs (28 atoms, 108 k-points): from 22 s to 36 s (both of those: 2 steps) on 16 vCPUs (AMD EPYC), summing to 3.0 min.", "Our DFT code, r²SCAN single point with band energies, 3 runs (28 atoms, 24 k-points, bands at 29 k-points): 9 to 10 s each on 16 vCPUs, summing to 28 s.", "Together these used 56 vCPU-minutes."]}}